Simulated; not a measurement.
{"series": "NiCl2* + H* → NiCl* + HCl* on NiSi₂(111)", "what_changes": "the layer that covers the face", "about": "These values are gathered from the members' own records, and the series may have further members that aren't given here. A pair of members is compared in the methods that have both. The methods disagree on it if two put it in opposite orders, each by more than any stated margin, and it's otherwise too close to tell if one is within that margin. Signs are counted likewise. A percentage is null where the mean size is within the margin. Agreement between methods doesn't show that they're right.", "quantities": [{"quantity": "the top above the reactants, in eV", "methods_and_checks": ["Plane-wave PAW DFT. rev-vdW-DF2 made the structures and vibrations, from starts that learned potentials proposed, and r²SCAN+rVV10, optB88-vdW and RPBE are single points on those structures. optB88-vdW is close kin to rev-vdW-DF2, so their agreement shows little. RPBE has no dispersion, so it binds large fragments too weakly, to the slab and to each other. A star marks what is adsorbed. Energies are electronic, with no zero-point energy unless they say so. PET-MAD ran with D3 dispersion. A covered cell keeps its whole layer, and no barrier to getting through that is counted. Against 15 barriers of small molecules on Ru, Rh, Ir and NiAl, derived from measurements (three are those of functionals that match molecular beams, one of them RPBE), the mean absolute error was 0.41 eV (46% of the mean size) in rev-vdW-DF2, 0.50 (55%) in r²SCAN+rVV10, 0.35 (39%) in optB88-vdW and 0.16 (18%) in RPBE. On average rev-vdW-DF2 put the 7 from the gas 0.56 eV (77%) too low, the 5 splittings on the surface 0.29 eV (31%) too low and the 3 recombinations 0.28 eV (22%) too high. In rev-vdW-DF2, 29 differences between them of over 0.2 eV (0.87 on average) were 58% off, and 86% had the right sign. So rev-vdW-DF2 missed our pass mark (0.2 eV and 25%, with differences under 50% off and 85% right in sign). RPBE met it. Trends between faces are barely tested. No measured case had a halogen, a precursor or a large ligand, or was on Mo or a silicide. That check is of clean faces. Among spectators only two values were checked, water's binding among O on Ru and CO's barrier to burning among O on Rh (with 0.44 of a layer, against the measured 0.5), and the mean absolute error was 0.18 eV (20% of the mean size) in rev-vdW-DF2, 0.33 (37%) in r²SCAN+rVV10, 0.18 (21%) in optB88-vdW and 0.27 (30%) in RPBE. These are too few for a pass."], "members": [{"member": "none", "r²SCAN+rVV10": 1.79, "optB88-vdW": 1.64, "RPBE": 1.54}, {"member": "H*, 9 in the cell, or 7.8 a nm²", "note": "Its own record lists doubts. ", "rev-vdW-DF2": 1.05, "r²SCAN+rVV10": 1.02, "optB88-vdW": 1.16, "RPBE": 1.04}]}]}